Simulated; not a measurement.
{"formula": "C3H6LiO7P", "space_group": "P-1", "property": "lattice thermal conductivity", "of": {"temperature_K": 300}, "method": {"name": "the phonons' Boltzmann equation with three-phonon, four-phonon and isotope scattering, and wave-like tunnelling between branches, on forces from r²SCAN+rVV10", "program": "The DFT code, phono3py 4.13 and FourPhonon 1.3, with our own scripts for the force constants", "known_error": "In our tests near 300 K, some in PBEsol, crystals that were too anharmonic for this method or had imaginary modes came out at 0.3 to 4 times the measured value."}, "notes": ["An element's sites are numbered in the order in which the structure lists them.", "Wavevectors q are in the reciprocal axes of the conventional cell.", "The remaining notes are on the crystal's structure and ground state.", "The gap in r²SCAN+rVV10 is typically 20 to 30% too narrow, by our tests."], "caution": "Some of these results are doubtful; see the notes after them.", "structure": {"cell": {"a": 5.178, "b": 5.524, "c": 11.617, "alpha": 95.1, "beta": 90.42, "gamma": 94.99}, "sites": [["Li", "2i", 0.0142, 0.1772, 0.4304], ["H", "2i", 0.0054, 0.9025, 0.8929], ["H", "2i", 0.2663, 0.0656, 0.2077], ["H", "2i", 0.2588, 0.7154, 0.74], ["H", "2i", 0.4028, 0.071, 0.6802], ["H", "2i", 0.4428, 0.6988, 0.6339], ["H", "2i", 0.493, 0.2937, 0.0078], ["C", "2i", -0.0026, 0.2464, 0.8332], ["C", "2i", 0.0946, 0.9847, 0.1606], ["C", "2i", 0.228, 0.358, 0.9009], ["P", "2i", 0.2662, 0.6612, 0.3514], ["O", "2i", 0.103, 0.588, 0.2308], ["O", "2i", 0.1412, 0.8593, 0.4205], ["O", "2i", 0.2778, 0.4206, 0.4], ["O", "2i", 0.292, 0.5796, 0.9042], ["O", "2i", 0.298, 0.7871, 0.6679], ["O", "2i", 0.3496, 0.2056, 0.9563], ["O", "2i", 0.4544, 0.2511, 0.6873]], "relaxed_in": "r²SCAN+rVV10", "starting_structure": "a measured one from the Crystallography Open Database"}, "values": {"conductivity_W_per_m_K": null}, "ground_state": {"method": "r²SCAN+rVV10", "program": "dft", "energy_above_hull_meV_per_atom": 126, "magnetic_order": "none"}, "notes_on_the_results": {"notes": ["The conductivity isn't settled, since the calculation gives its phonons a mean width of 14.8% of their frequencies, which is too wide for the method, whose limit is 8%. That width may be the method's error, since the crystal has stiff bonds, with phonons up to 3645 cm⁻¹, and where such bonds swing, as in a molecular ion, this method can overstate four-phonon scattering. Without four-phonon scattering, whose calculated rates are unsure once they are so high, the mean width would be 3.2%. The fitted force constants give no imaginary phonon.", "Much of the heat would pass by tunnelling between modes, which this method overestimates in a crystal of weakly bound layers, chains or molecules. The solution itself came to 1.32 W/(m K), as a mean over directions. That and the figures below may be far off, and count as no values. In our tests, crystals that were too anharmonic mostly came out at 0.4 to 0.9 times their measured conductivities, but CuI at 4 times. The force constants were fitted to the forces in 142 randomly displaced supercells, with Born charges found by perturbation theory with r²SCAN.", "By direction, the solution came to 1.28 W/(m K) along a, 1.51 along b and 1.19 along c, and its principal values are 0.86, 1.51 and 1.61. The lowest lies 41° from the normal to a and b. The lowest isn't settled, since much of it is tunnelling between modes, which this method overestimates across weakly bound layers or chains. The middle principal value, 1.51, may be too high, since 64% of it is tunnelling between modes, which this method overestimates across weakly bound chains or molecules.", "The heat capacity is 2.14 MJ/(m³ K). In displacements as large as classical thermal motion's, the cubic forces are 15% of the harmonic ones. The strongest bonds set that figure, which says little of a loosely held atom. Over all the modes, most of which carry little heat, the phonons' widths are on average 14.8% of their frequencies, and would be 3.2% without four-phonon scattering. Four-phonon collisions make 39% of the scattering of those that carry the heat.", "Half of the heat is carried by phonons below 41 cm⁻¹, and nine tenths below 229, in a spectrum that reaches 3645 and whose widest gap runs from 1710 to 2797. Half is carried by free paths of over 6.5 nm, in modes that hold 0.58% of the heat capacity. Half is carried by phonons that are faster than 2.3 km/s, and half by those that live longer than 2.5 ps. These medians follow whichever modes still carry the heat, so more scattering can raise them.", "By frequency, in steps of 50 cm⁻¹ from zero, the shares of the heat are 58, 22, 5, 3, 3, 2, 1 and 2%, with 4% above 400. By branch, counted from the lowest at each wavevector, the first 6 carry 25, 27, 19, 5, 2 and 2%, and the other 102 together 21%.", "These are the 8 modes with the largest shares of the heat on this mesh of 147 wavevectors, each with its number of equivalent wavevectors, its frequency, speed and lifetime, and their joint share: branch 1 at q = (1/7, 0, 0), ×2, 25 cm⁻¹, 2.6 km/s, 12 ps, 5.6%; branch 3 at q = (1/7, 0, 0), ×2, 38 cm⁻¹, 3.7 km/s, 4.8 ps, 4.4%; branch 2 at q = (0, 1/7, 0), ×2, 26 cm⁻¹, 3.1 km/s, 6.6 ps, 3.9%; branch 3 at q = (0, 0, 1/3), ×2, 33 cm⁻¹, 2.9 km/s, 6.0 ps, 3.9%; branch 1 at q = (0, 1/7, 0), ×2, 18 cm⁻¹, 2.2 km/s, 11 ps, 3.2%; branch 2 at q = (0, 0, 1/3), ×2, 25 cm⁻¹, 2.3 km/s, 7.2 ps, 3.1%; branch 1 at q = (0, 0, 1/3), ×2, 21 cm⁻¹, 2.3 km/s, 7.0 ps, 2.9%; branch 3 at q = (0, 1/7, 0), ×2, 44 cm⁻¹, 4.1 km/s, 2.6 ps, 2.8%. The modes nearest Γ also stand for the longer waves that the mesh misses, so their shares, and those of the lowest frequencies, depend on the mesh. The four-phonon rates are sampled at random, so the lifetime and share of a mode that is scattered mostly that way can be far off.", "It would be 40% higher without four-phonon scattering, the same with one isotope of each element, and the same by relaxation times. Tunnelling between modes gives 65% of it, or 0.86 W/(m K), which is left out of the shares of the heat above. Our own correction for the longest sound waves, which phono3py's mesh samples poorly, gives 7% of the conductivity. In grains of 100 nm, whose walls scatter every phonon, it is 1.28 W/(m K), or 97% as much. That includes 0.86 W/(m K) of tunnelling, which was calculated again with the walls' scattering added to the modes' widths. Of the heat in those grains, tunnelling aside, half is carried below 44 cm⁻¹ and nine tenths below 240, and the lowest three branches carry 67%. Tunnelling isn't calculated again for the mean values without four-phonon scattering and with one isotope of each element, but is held at 0.86 W/(m K).", "By the fitted force constants, the lowest optical mode at Γ is 63 cm⁻¹, moving the atoms mostly along b, with 57% of its kinetic energy on O (12% on O1 and 10% on O5), 20% on C and 17% on P; and the lowest mode of the waves that double the cell, at q = (0, 0, 1/2), is 27 cm⁻¹, with 60% of its kinetic energy on O (12% on O3 and 11% on O1), 21% on P and 11% on C. Under 40 cm⁻¹ the fit can be off by tens of cm⁻¹, and can hide a weak instability. A mode can be low because its atoms are heavy, so these shares needn't show which atom is held most loosely.", "At 300 K its phonons are strongly damped. Heat then also shifts their frequencies, which is left out, and can change the value by a third or more. The widths and the four-phonon share may be too high, and the conductivity too low, since the crystal has stiff bonds, with phonons up to 3645 cm⁻¹, and where such bonds swing, as in a molecular ion, this method can overstate four-phonon scattering. Hydrogen's zero-point motion is large, and its effect on the force constants is left out. In our test, r²SCAN gave LiH 1.5 times its measured conductivity, and NaH 3 times a pressed pellet's.", "A separate calculation of its harmonic spectrum, by frozen waves, found no imaginary mode at its own wavevectors."]}, "run_times": {"this_property": ["Drawing of randomly displaced supercells: 6 s on 4 vCPUs (AMD EPYC).", "r²SCAN+rVV10 single point, 146 runs: from 5 s (108 atoms, 4 k-points) to 37 s (180 atoms, 2 k-points) on 16 vCPUs, summing to 23 min.", "r²SCAN DFPT permittivity and Born charges with their ground state (36 atoms, 32 k-points, further k-points of its own for the field's response): 10 s on 16 vCPUs (AMD EPYC).", "phono3py and FourPhonon, phonon Boltzmann transport with three-phonon scattering and randomly sampled four-phonon processes, after a fit of force constants to given forces (36 atoms, 147 three-phonon q-points): 40 min on 32 vCPUs (AMD EPYC).", "Together these used 27 vCPU-hours."]}}